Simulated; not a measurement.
{"formula": "MgCu8Zn2", "space_group": "Immm", "property": "relaxed structure and formation energy", "method": {"name": "r²SCAN", "program": "dft", "known_error": "On alloys and other crystals with few anions or none in our tests, it missed measured formation enthalpies by 0.05 eV per atom and volumes by 1.5% on average. Its competing phases and elements may have used any of our builds. Put on one zero, their energies agreed within 0.13 meV per atom in nine of ten, but about one magnetic run in fifty ended in another state."}, "notes": ["A learned potential took the relaxation's first steps, and DFT finished it. No distortion of lower symmetry was looked for, except any that an order of spins or orbitals brings, so the crystal may be unstable against one.", "The hull is built from a list of measured and predicted phases of these elements, in the same method. Most of those were relaxed by a learned potential and then loosely by DFT, which in a few left the potential's cell as it was.", "In our tests the cohesive energies of 22 transition metals missed by 0.4 eV per atom on average, and a compound carries its elements' errors in proportion.", "The states at the Fermi level are averaged over about 0.1 eV.", "A label such as Cu1 counts that element's sites, in the structure's order.", "The formation energy is relative to hcp Mg, fcc Cu and hcp Zn.", "Our list of phases has no other structure of this formula, so none was compared."], "values": {"formation_energy_eV_per_atom": 0.005, "energy_above_hull_meV_per_atom": 95, "cohesive_energy_eV_per_atom": 3.25, "band_gap_eV": 0.0, "states_at_fermi_level_per_eV_per_atom": 0.28, "unenhanced_sommerfeld_coefficient_mJ_per_K2_per_mol_of_atoms": 0.66, "density_g_per_cm3": 7.86, "volume_Å3_per_atom": 12.75, "magnetic_order": "none", "dimensions_of_bonding": 3, "is_polar": false, "nearest_neighbours_Å": {"Cu–Cu": 2.48, "Cu–Zn": 2.52, "Mg–Cu": 2.69}, "neighbours": {"Mg": "12 Cu (4 at 2.69, 4 at 2.71 and 4 at 2.92 Å) and 2 Mg at 2.71 Å", "Cu1": "6 Cu (4 at 2.48 and 2 at 2.71 Å), 2 Zn at 2.52 Å and 2 Mg at 2.69 Å", "Cu2": "8 Cu (4 at 2.49, 2 at 2.71 and 2 at 2.77 Å), 2 Zn at 2.54 Å and 2 Mg at 2.71 Å [anticuboctahedron]", "Cu3": "9 Cu at 2.48 to 2.77 Å, 2 Zn at 2.52 Å and 1 Mg at 2.92 Å", "Zn": "8 Cu (6 at 2.52 and 2 at 2.54 Å) and 2 Zn at 2.71 Å"}, "lowest_mixture_of_other_formulas": [{"formula": "Cu3Zn", "space_group": "Pm-3m", "share_of_atoms": 0.727, "formation_energy_eV_per_atom": -0.076, "structure_is_by_analogy": true}, {"formula": "MgCu2", "space_group": "Fd-3m", "share_of_atoms": 0.273, "formation_energy_eV_per_atom": -0.126, "structure_is_from": "the Materials Project"}], "energy_above_that_mixture_meV_per_atom": 95}, "structure": {"cell": {"a": 2.71, "b": 8.32, "c": 12.439}, "sites": [["Mg", "2a", 0, 0, 0], ["Cu", "4h", 0, 0.2207, 0.5], ["Cu", "4j", 0.5, 0, 0.1885], ["Cu", "8l", 0, 0.2481, 0.1655], ["Zn", "4i", 0, 0, 0.361]], "relaxed_in": "r²SCAN", "before_relaxation": {"source": "a calculated one from the Alexandria database", "space_group": "Immm", "cell": {"a": 2.739, "b": 8.503, "c": 12.548}, "sites": [["Mg", "2a", 0, 0, 0], ["Cu", "4h", 0, 0.2254, 0.5], ["Cu", "4j", 0.5, 0, 0.1897], ["Cu", "8l", 0, 0.2478, 0.1655], ["Zn", "4i", 0, 0, 0.365]]}}, "notes_on_the_results": {"notes": ["No lower state came from starting with parallel spins."]}, "run_times": {"relaxation_and_ground_state": ["The learned potential PET-MAD, first guess at the structure, which DFT may not use (11 atoms): 9 s on 4 vCPUs (AMD EPYC).", "r²SCAN single point, 5 runs (11 atoms): from 25 s (216 k-points, light settings) to 62 s (216 k-points, spin-polarised, light settings) on 4 vCPUs (Intel Xeon), summing to 3.3 min.", "r²SCAN relaxation (11 atoms, 320 k-points, 5 steps): 19 s on 16 vCPUs (Intel Xeon).", "r²SCAN single point with band energies (11 atoms, 375 k-points, bands at 259 k-points): 26 s on 16 vCPUs (Intel Xeon).", "Together these used 26 vCPU-minutes."]}}